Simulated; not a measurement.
{"material": "amorphous Al₆₈Mg₂₃Si₉ oxide", "family": "silicate glasses and oxynitrides", "design": {"base": "Al", "second": "Mg", "second_percent": 23, "third": "Si", "third_percent": 9, "fourth": null, "fourth_percent": 0, "nitrogen": 0}, "nominal_atomic_percent": {"Al": 27.98, "Mg": 9.47, "O": 58.85, "Si": 3.7}, "method": "One cell of this glass, which learned potentials quenched from the melt and DFT then relaxed. One cell's values scatter about the glass's. Springs kept the hot anions from pairing. So fast a quench leaves more disorder than a real glass has, and the composition may really crystallise or unmix. VASP then calculated the cells in r²SCAN+rVV10 at one k-point, without spin. A learned potential proposes how the ions follow a strain or a field, and directions in which it slides are pinned. That can leave one cell's modulus a fifth too high. The moduli are Voigt's averages, an upper bound. Neighbours are counted within 1.32 times the cation's usual distance to its three nearest anions, and their means are over the cations. The mean bond length averages each kind of bond's median. The formation energy is from the elements' crystals and molecules, with no correction. The electrons' responses are plain r²SCAN's. The spectrum is of independent electrons on a finer mesh, with the empty bands raised by HSE06's shift. Tauc's line is fitted where α is 30,000 to 200,000 per cm, and no gap is given where it ends well below the cells' lowest transitions. The index is at 633 nm, from ε∞ in a finite field, with that spectrum's dispersion.", "check_against_measurements": {"summary": "Against measurements on dense films and bulk glasses of oxides and oxynitrides, this method's mean error, and its root-mean-square error in a change, were: density 1% low and 5% (45 cases); Young's modulus 18% low and 21% (29 cases); index 1% high and 3% (34 cases); dielectric constant κ 3% low and 37% (76 cases); Tauc gap 13% low and 23% (31 cases, and 1 with no value). Over amorphous materials of all sorts, they were 1% high and 2% for 50 bond lengths, and 1% high and 13% for 53 coordination numbers. No formation energy or thermal conductivity was compared.", "properties": {"density": {"bar": "met", "least_change_taken_as_resolved": "12%"}, "Young's modulus": {"bar": "missed, with an error in a change of 21% (23% among films), against a bar of 11% and 64% for predicting no change", "least_change_taken_as_resolved": "26%"}, "refractive index": {"bar": "missed, with an error in a change of 4.1% among films, against a bar of 3.5% and 19% for predicting no change", "least_change_taken_as_resolved": "7%"}, "dielectric constant κ": {"bar": "missed, with an error in a change of 37% (45% among films), against a bar of 15% and 90% for predicting no change", "least_change_taken_as_resolved": "45%"}, "Tauc gap": {"bar": "missed, with an error in a change of 23%, against a bar of 9% and 39% for predicting no change", "least_change_taken_as_resolved": "26%"}, "mean bond length": {"bar": "missed, with an error in a change of 2.7% among films, against a bar of 2% and 22% for predicting no change", "least_change_taken_as_resolved": "4%"}, "mean coordination number": {"bar": "missed, with an error in a change of 13% (15% among films), against a bar of 10% and 69% for predicting no change", "least_change_taken_as_resolved": "17%"}}}, "atoms_in_the_cell": {"Al": 28, "Mg": 9, "O": 59, "Si": 4}, "density_g_per_cm3": 3.236, "youngs_modulus_gpa": 154.164, "mean_coordination": 4.659, "mean_bond_length_angstrom": 1.853, "formation_energy_ev_per_atom": -3.156, "static_dielectric_constant": 9.301, "refractive_index": 1.686, "tauc_gap_ev": 5.218, "bulk_modulus_gpa": 102.21, "shear_modulus_gpa": 61.734, "electronic_dielectric_constant": 2.799, "hse06_gap_between_levels_at_gamma_ev": 5.387, "failures": [], "structure_from_the_learned_potential": {"cubic_cell_side_angstrom": 10.148, "positions_angstrom": {"Al": [[5.09, 4.029, 8.038], [1.95, 3.196, 9.476], [1.643, 3.718, 3.201], [5.098, 6.794, 6.4], [9.0, 6.246, 4.884], [8.393, 8.059, 1.602], [2.835, 8.783, 7.331], [3.88, 8.659, 3.952], [10.046, 8.52, 6.613], [9.565, 9.443, 4.132], [8.222, 3.708, 6.711], [1.302, 8.568, 2.556], [4.557, 1.061, 6.072], [6.576, 3.725, 1.244], [7.624, 1.195, 1.579], [5.984, 9.109, 2.33], [7.51, 8.211, 8.263], [0.332, 5.034, 7.482], [2.465, 3.52, 6.182], [5.019, 2.21, 9.821], [6.918, 8.841, 5.409], [8.521, 5.807, 9.845], [5.378, 4.118, 5.419], [6.639, 6.274, 3.49], [5.511, 6.381, 9.523], [2.079, 0.99, 4.694], [8.935, 4.156, 2.478], [4.325, 4.776, 1.433]], "Mg": [[8.605, 2.901, 9.58], [3.493, 8.137, 0.554], [7.132, 1.211, 7.43], [0.614, 8.273, 9.727], [6.815, 1.632, 4.212], [4.349, 1.761, 2.931], [2.818, 6.144, 8.723], [1.997, 6.539, 5.262], [0.727, 1.438, 7.317]], "O": [[2.542, 2.235, 3.52], [6.828, 7.434, 2.123], [2.817, 1.776, 6.247], [7.668, 7.347, 4.683], [2.746, 4.865, 2.201], [3.587, 7.682, 6.085], [1.31, 9.545, 6.842], [4.574, 0.527, 10.006], [5.917, 4.542, 9.727], [5.098, 8.203, 9.492], [8.245, 4.489, 0.842], [4.041, 6.17, 0.375], [1.567, 2.591, 1.072], [1.34, 3.552, 7.621], [5.819, 5.05, 2.34], [3.669, 3.369, 9.185], [8.709, 0.79, 3.617], [8.227, 5.304, 3.593], [4.764, 3.008, 1.373], [10.069, 3.059, 3.356], [1.098, 9.805, 1.026], [7.572, 9.57, 1.267], [5.478, 2.182, 7.952], [0.147, 7.377, 5.286], [4.26, 9.886, 7.508], [0.45, 1.649, 5.403], [5.162, 2.528, 4.741], [2.434, 7.694, 3.679], [4.208, 8.928, 2.159], [1.097, 9.907, 3.816], [4.738, 5.97, 7.957], [6.072, 0.742, 2.642], [1.857, 4.517, 4.844], [4.021, 4.171, 6.532], [9.174, 4.745, 8.628], [9.279, 8.273, 8.158], [1.575, 5.023, 9.937], [6.557, 4.24, 6.787], [7.204, 6.786, 9.237], [6.454, 7.867, 6.853], [5.649, 8.538, 4.145], [0.377, 5.08, 2.238], [1.514, 6.247, 7.265], [6.315, 0.414, 5.799], [9.313, 4.988, 6.121], [8.715, 2.301, 7.717], [8.747, 9.429, 5.733], [9.338, 7.15, 0.443], [6.804, 9.822, 8.574], [5.467, 5.812, 4.896], [9.305, 1.535, 0.771], [1.687, 7.286, 1.231], [2.455, 8.136, 8.936], [7.574, 2.847, 2.525], [1.157, 1.479, 9.177], [6.849, 2.173, 0.182], [8.156, 2.7, 5.218], [9.645, 8.295, 2.805], [3.681, 0.118, 4.69]], "Si": [[1.561, 5.653, 1.312], [9.404, 2.06, 4.42], [5.181, 9.698, 8.894], [0.756, 1.225, 0.617]]}}, "structure_relaxed_by_dft": {"cubic_cell_side_angstrom": 10.138, "positions_angstrom": {"Al": [[5.083, 4.028, 8.018], [1.952, 3.203, 9.465], [1.629, 3.701, 3.189], [5.095, 6.792, 6.395], [8.996, 6.249, 4.87], [8.384, 8.046, 1.59], [2.835, 8.779, 7.327], [3.88, 8.653, 3.949], [10.046, 8.506, 6.622], [9.553, 9.398, 4.147], [8.215, 3.71, 6.701], [1.307, 8.561, 2.559], [4.558, 1.066, 6.089], [6.564, 3.72, 1.239], [7.611, 1.193, 1.572], [5.976, 9.1, 2.319], [7.507, 8.203, 8.258], [0.332, 5.038, 7.472], [2.459, 3.511, 6.167], [5.016, 2.215, 9.802], [6.916, 8.841, 5.403], [8.514, 5.794, 9.835], [5.373, 4.118, 5.404], [6.632, 6.278, 3.486], [5.51, 6.366, 9.514], [2.08, 0.977, 4.703], [8.914, 4.146, 2.485], [4.311, 4.772, 1.457]], "Mg": [[8.597, 2.895, 9.57], [3.489, 8.123, 0.554], [7.139, 1.203, 7.406], [0.623, 8.257, 9.72], [6.804, 1.635, 4.198], [4.334, 1.748, 2.92], [2.816, 6.14, 8.706], [2.002, 6.533, 5.253], [0.708, 1.441, 7.318]], "O": [[2.536, 2.225, 3.523], [6.813, 7.422, 2.105], [2.818, 1.774, 6.252], [7.681, 7.368, 4.654], [2.731, 4.86, 2.208], [3.584, 7.676, 6.082], [1.313, 9.543, 6.84], [4.572, 0.534, 9.998], [5.927, 4.524, 9.698], [5.097, 8.19, 9.492], [8.239, 4.481, 0.846], [4.04, 6.152, 0.377], [1.572, 2.604, 1.08], [1.344, 3.561, 7.612], [5.812, 5.046, 2.343], [3.672, 3.371, 9.165], [8.691, 0.763, 3.627], [8.209, 5.297, 3.599], [4.756, 3.009, 1.37], [10.048, 3.036, 3.341], [1.119, 9.802, 1.034], [7.567, 9.56, 1.262], [5.463, 2.167, 7.914], [0.149, 7.392, 5.264], [4.261, 9.872, 7.503], [0.457, 1.652, 5.405], [5.152, 2.53, 4.729], [2.441, 7.678, 3.673], [4.194, 8.932, 2.153], [1.093, 9.889, 3.826], [4.733, 5.968, 7.95], [6.062, 0.744, 2.632], [1.838, 4.506, 4.836], [4.012, 4.18, 6.513], [9.161, 4.733, 8.614], [9.277, 8.26, 8.165], [1.568, 5.021, 9.924], [6.545, 4.234, 6.779], [7.2, 6.777, 9.229], [6.457, 7.857, 6.844], [5.648, 8.532, 4.135], [0.367, 5.068, 2.242], [1.498, 6.268, 7.256], [6.306, 0.415, 5.786], [9.295, 5.004, 6.118], [8.714, 2.299, 7.708], [8.74, 9.423, 5.758], [9.339, 7.131, 0.442], [6.803, 9.814, 8.561], [5.47, 5.816, 4.893], [9.296, 1.537, 0.78], [1.686, 7.281, 1.229], [2.46, 8.127, 8.932], [7.559, 2.838, 2.524], [1.148, 1.497, 9.174], [6.841, 2.171, 0.175], [8.148, 2.697, 5.215], [9.639, 8.281, 2.79], [3.683, 0.116, 4.697]], "Si": [[1.548, 5.65, 1.314], [9.392, 2.039, 4.418], [5.181, 9.687, 8.891], [0.761, 1.232, 0.63]]}}, "run_times": ["melt and quench on the learned potential PET-MAD-S 1.6 (with VASP's single points, to correct its pressure), 6 runs (99 to 102 atoms): 5,432 to 6,591 s each on 4 vCPUs (AMD EPYC).", "r²SCAN+rVV10 relaxation in VASP, 6 runs (99 to 102 atoms): 184 to 314 s each on 16 vCPUs (AMD EPYC).", "r²SCAN response to a field in VASP, 4 runs (99 to 102 atoms): 720 to 1,007 s each on 16 vCPUs (AMD EPYC).", "r²SCAN+rVV10 force constants in VASP, 4 runs (99 to 102 atoms): 341 to 611 s each on 16 vCPUs (AMD EPYC).", "r²SCAN+rVV10 elastic constants in VASP, 6 runs (99 to 102 atoms): 619 to 998 s each on 16 vCPUs (AMD EPYC).", "HSE06 levels in VASP, 4 runs (99 to 102 atoms): 85 to 143 s each on 16 vCPUs (AMD EPYC, Intel Xeon).", "r²SCAN optical spectrum in VASP, 4 runs (99 to 102 atoms): 300 to 594 s each on 16 vCPUs (AMD EPYC)."]}